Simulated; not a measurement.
{"formula": "Dy3Cu4Ge4", "space_group": "Immm", "property": "orbital make-up of the electronic states", "method": {"name": "r²SCAN, with Löwdin's projections of the states", "program": "our DFT code", "known_error": "In our tests on 61 crystals, our DFT code and VASP agreed within 0.05 eV on a centre and 1 point on a share nine times in ten, but another choice of orbitals often changes a share by 10 to 60% of itself, and typically moves a centre by 0.1 eV, or by 0.3 for an early metal's d and 0.7 for a metal's p."}, "notes": ["Our DFT code projects the states on free atoms' orbitals, made orthogonal by Löwdin's method, and our own script averages over energy, so counts and shares are approximate.", "A shell's centre is the mean energy of the middle 80% of its filled states, over all its element's atoms, and its marks are the means around their 10% and 90% points. Its count includes its share of the bonds, so a formally empty shell has one too.", "Energies are from the Fermi level, and states are counted down to −12 eV, or −17 for Dy 5d, Ge 4s and Ge 4p. A shell may have gaps between its marks, so its centre is a mean and needn't be a level. Weight in a distant band can pull a mark far out, and the centre too.", "Densities of states are of both spins, and are converged to about 5%, except beside narrow peaks and in dips. Those at the Fermi level are averaged over about 0.1 eV, so beside a steep edge they take in its tail.", "The rest of the states lies in shells that aren't named, such as most elements' outer s, or in no orbital, as between the atoms. Most metals' empty p shells aren't projected on, so their neighbours' counts and shares take in part of that weight.", "The d shell of Dy is wide enough to take in part of the neighbours' states, so its weight in the filled states and at the Fermi level can be too high.", "The remaining notes are on the crystal's structure and ground state.", "Dy is calculated as trivalent, with its 4f electrons held in the core, so their moment and levels are left out. Its PAW file is pslibrary's, regenerated with an added f projector that was set by agreement with VASP."], "structure": {"cell": {"a": 4.172, "b": 6.606, "c": 13.844}, "sites": [["Dy", "2a", 0, 0, 0], ["Dy", "4j", 0.5, 0, 0.3692], ["Cu", "8l", 0, 0.3111, 0.3313], ["Ge", "4h", 0, 0.1909, 0.5], ["Ge", "4i", 0, 0, 0.2167]], "relaxed_in": "r²SCAN", "starting_structure": "a measured one from the Crystallography Open Database"}, "values": {"filled_shells": {"Dy 5d": {"electrons_per_atom": 2.3, "centre_eV": -2.79, "lower_mark_eV": -8.0, "upper_mark_eV": -0.5}, "Cu 3d": {"electrons_per_atom": 9.7, "centre_eV": -3.31, "lower_mark_eV": -4.2, "upper_mark_eV": -2.2}, "Ge 4s": {"electrons_per_atom": 1.4, "centre_eV": -8.99, "lower_mark_eV": -10.5, "upper_mark_eV": -4.4}, "Ge 4p": {"electrons_per_atom": 3.3, "centre_eV": -2.95, "lower_mark_eV": -5.6, "upper_mark_eV": -0.9}}, "states_at_the_fermi_level_per_eV_per_atom": 0.19, "mean_states_per_eV_per_atom_in_ranges_from_the_fermi_level": {"−1.5 to 0 eV": 0.5, "−0.3 to 0 eV": 0.26, "0 to 0.3 eV": 0.15, "0 to 1.5 eV": 0.23}, "shares_at_the_fermi_level_percent": {"Dy 5d": 44, "Ge 4p": 32, "Cu 3d": 16, "Ge 4s": 2, "the rest": 6}, "states_at_the_fermi_level_per_eV_per_atom_of_its_element": {"Dy 5d": 0.31, "Cu 3d": 0.082, "Ge 4s": 0.011, "Ge 4p": 0.17}}, "ground_state": {"method": "r²SCAN", "program": "our DFT code", "energy_above_hull_meV_per_atom": 0, "magnetic_order_without_4f_moments": "none"}, "notes_on_the_results": {"notes": ["Within 1.5 eV of the Fermi level the density of states, per eV and atom and averaged over about 0.1 eV, is highest (0.79) at the lower end of that range. Within 1.5 eV of the Fermi level it is lowest (0.14) at +0.25 eV."]}, "run_times": {"this_property": ["Our DFT code, r²SCAN single point with density of states (11 atoms, 9×9×9 k-mesh, 17×17×17 k-mesh for the density of states): 88 s on 16 vCPUs (AMD EPYC)."]}}